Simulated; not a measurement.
{"formula": "V5CrFe2", "space_group": "I4/mmm", "property": "Bader charges", "method": {"name": "r²SCAN, with Bader's analysis of the density", "program": "our DFT code", "known_error": "In our tests on over 100 crystals, our DFT code's and VASP's mean charges of an element differed by 0.01 e in the median, and by about 0.3 e at most, in perchlorates, where our DFT code's match a calculation with all the electrons."}, "notes": ["Sites are numbered by element in the order of the structure's list, and are given only where an element's atoms differ by 0.05 e or more.", "A Bader charge is not an oxidation state: in a salt it's usually smaller, and in an alloy it also counts how the atoms share the space.", "Our own script averages the atoms' charges, and gives any maximum of the density on a bond between two like atoms of a non-metal or metalloid to those atoms.", "Electrons between the atoms, as in an electride, count as an atom's unless the density has a maximum there.", "The remaining notes are on the crystal's structure and ground state.", "r²SCAN can give a metal moments that are too large, or that the real one lacks, and can choose the wrong order."], "structure": {"cell": {"a": 4.176, "c": 11.67}, "sites": [["V", "2a", 0, 0, 0], ["V", "8g", 0, 0.5, 0.1256], ["Cr", "2b", 0, 0, 0.5], ["Fe", "4e", 0, 0, 0.2506]], "relaxed_in": "r²SCAN", "starting_structure": "a calculated one from the Alexandria database"}, "values": {"mean_charges_e": {"V": 0.45, "Cr": -0.49, "Fe": -0.88}, "charges_of_unlike_sites_e": {"V1": 0.17, "V2": 0.52}, "mean_basin_volumes_Å3": {"V": 11.6, "Cr": 14.1, "Fe": 14.9}}, "ground_state": {"method": "r²SCAN", "program": "our DFT code", "energy_above_hull_meV_per_atom": 0, "magnetic_order": "ferrimagnetic"}, "run_times": {"this_property": ["Our DFT code, r²SCAN single point with Bader charges (8 atoms, 864 k-points, spin-polarised): 89 s on 4 vCPUs (AMD EPYC)."]}}